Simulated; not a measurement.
{"formula": "Nb3B4", "space_group": "Immm", "property": "dilute substitutional solute", "of": {"solute": "Cr"}, "method": {"name": "r²SCAN supercell, relaxed in a fixed cell and corrected for its strain", "program": "dft", "known_error": "In pure non-magnetic metals, plain r²SCAN missed 22 measured heats of solution by 0.13 eV on average and up to 0.5, 32 changes of volume by 0.6 Å³ and up to 3.8, with transition metals' the worst, and 18 bindings with a vacancy by 0.07 eV and up to 0.2, and all three heats at saturation were 0.3 to 0.7 eV too high; no compound was checked."}, "notes": ["One atom of Cr took the place of one of Nb or B in a supercell of 63 atoms that repeats every 9.4 Å, and the atoms were relaxed in the fixed cell. Each of four unlike sites was calculated.", "An element's sites are numbered in the order in which the structure lists them."], "structure": {"cell": {"a": 3.145, "b": 3.302, "c": 14.096}, "sites": [["Nb", "2a", 0, 0, 0], ["Nb", "4j", 0.5, 0, 0.185], ["B", "4i", 0, 0, 0.4358], ["B", "4j", 0.5, 0, 0.3678]], "relaxed_in": "r²SCAN", "starting_structure": "a calculated one from the Materials Project"}, "values": {"replaces": "Nb", "site": ["Nb", "4j", 0.5, 0, 0.185], "heat_of_solution_from_its_element_eV": 0.25, "chemical_potential_of_the_replaced_atom_for_that_heat_from_its_element_eV": -1.2, "heat_of_solution_at_saturation_eV": 0.53, "change_of_volume_Å3_per_solute_atom": -3.9, "solute_moment_μB": 2.1}, "ground_state": {"method": "r²SCAN", "program": "dft", "energy_above_hull_meV_per_atom": 0, "magnetic_order": "none"}, "notes_on_the_results": {"notes": ["Its heat of solution on Nb2 is 0.25 eV, counted from antiferromagnetic bcc Cr (space group Im-3m). That is for the growth of the host that favours the solute most, with a chemical potential, counted from the element at 0 K, of −1.20 eV for Nb, in equilibrium with solid Nb₂B₃ from the Materials Project. The heat would be 0.66 eV on Nb1, 3.48 eV on B2 and 4.10 eV on B1, in the growth that favours each. So those differences needn't be site preferences. The Cr prefers the site of Nb2 to that of B2 by 3.42 eV where the host is grown poorest in Nb, and the site of Nb2 to that of B2 by 2.97 eV where it is poorest in B. At saturation the heat on Nb2 is 0.53 eV, with chemical potentials, counted from the elements at 0 K, of −0.28 eV for Cr and −1.20 eV for Nb, in equilibrium with solid Nb₂B₃ from the Materials Project and solid CrB from the Materials Project. The higher the heat at saturation, the less dissolves. r²SCAN puts the magnetic metal Cr too low in energy beside many of its compounds, so a heat that is counted from it may be some tenths of an eV too high, above all where the solute loses its moment.", "With the Cr on Nb2, relaxing moves the nearest atoms: 7 B by 0.03 Å inwards on average. The Cr ends 0.08 Å off the site, and as nearest neighbours has 7 B at 2.28 to 2.68 Å. By the cell's stress and the host's bulk modulus, each atom of Cr would shrink the crystal by 3.9 Å³, or 37% of a mean atom's volume. For the fixed cell's strain, 0.01 eV has been taken off its energy there. The Cr has a moment of 2.08 μB. A real solute's may fluctuate or be screened, which this calculation can't show, and its size and heat depend on it. The cell has a net moment of 2.14 μB, along the solute's.", "On Nb1 the Cr would change the volume by −2.8 Å³, has a moment of 2.42 μB, and has 12 B at 2.43 to 2.47 Å. On B2 it would change the volume by +9.5 Å³, has next to no moment, and has 2 B at 2.08 Å and 5 Nb at 2.40 Å. On B1 it would change the volume by +10.2 Å³, has next to no moment, and has 3 B at 2.00 Å and 2 Nb at 2.36 Å.", "No site between the atoms was calculated. Each cell was relaxed again after the Cr had been pushed 0.3 Å off its place, so that no symmetry could hold it. That gained no more than 0.02 eV. A lower form may still have been missed. Zero-point motion and the entropy of vibrations are left out."]}, "run_times": {"this_property": ["Choice of a supercell: 4 s on 16 vCPUs (AMD EPYC).", "r²SCAN single point, 11 runs: from 17 s (7 atoms, 1,728 k-points) to 2.1 min (63 atoms, 192 k-points, spin-polarised) on 16 vCPUs (AMD EPYC), summing to 9.1 min.", "r²SCAN relaxation in a fixed cell, 18 runs (63 atoms, 3×3×3 k-mesh): from 17 s (4 steps) to 1.7 min (spin-polarised, 5 steps) on 16 vCPUs (AMD EPYC), summing to 15 min.", "Together these used 6.3 vCPU-hours.", "Its runs, timed or not, include those on the perfect crystal, but not any shared ones behind its elements' energies and its competing phases."]}}